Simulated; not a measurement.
{"formula": "K4AuBi", "space_group": "C2/c", "property": "Mössbauer parameters", "of": {"nucleus": "197Au"}, "method": {"name": "r²SCAN", "program": "dft", "known_error": "Those of linear gold(I) were 11 to 38% too small, and those of square-planar gold(III) up to 1.9 mm/s off, most of all where the measured one is near zero."}, "notes": ["Spin–orbit coupling is left out, which can move the gradients at and beside Au and Bi. In our tests it moved some heavy elements' by next to nothing, and Bi's in Bi₂Se₃ by over half.", "The line was fitted to shifts from −1.47 to +2.45 mm/s, so one outside that range may be further off.", "The remaining notes are on the crystal's structure and ground state.", "The ground state's two gaps alone don't show whether spin–orbit coupling has inverted the bands.", "Without spin–orbit coupling, the gap in r²SCAN of a compound of Pb, Bi or Po can be far wider than the real one, as it is in PbTe and Bi₂Te₃.", "With spin–orbit coupling a gap in r²SCAN is usually too narrow, unless the bands are inverted, so it needn't be nearer the real one than the gap without."], "values": {"sites": {"Au": {"isomer_shift_mm_per_s": null, "quadrupole_splitting_mm_per_s": -2.49, "Vzz_1e21_V_per_m2": -23.4, "asymmetry": 0.11, "Vzz_axis": "along c (towards a neighbouring Au)"}}}, "structure": {"cell": {"a": 9.96, "b": 15.713, "c": 6.547, "beta": 109.09}, "sites": [["K", "8f", 0.1224, 0.1728, 0.0676], ["K", "8f", 0.1889, 0.433, 0.344], ["Au", "4e", 0, 0.0006, 0.25], ["Bi", "4e", 0, 0.6408, 0.25]], "relaxed_in": "r²SCAN", "starting_structure": "a calculated one from the Alexandria database"}, "ground_state": {"method": "r²SCAN", "program": "dft", "energy_above_hull_meV_per_atom": 45, "magnetic_order": "none"}, "notes_on_the_results": {"notes": ["The parameters are for atoms at rest. Velocities are for the γ ray of 77.3 keV. The splitting has the sign of eQVzz, for the ground level's tabulated quadrupole moment Q of +547 mb (Stone, IAEA, INDC(NDS)-0833, 2021).", "At Au the isomer shift comes out as +7.55 mm/s.", "By Löwdin's projections in the DFT code, Au's d orbitals hold 9.93 electrons, and dxy + dx²−y² − (dxz + dyz)/2 − dz² is +0.01, with z along the axis of Vzz. These counts move charge from anions to cations, so they compare only between sites with like neighbours, and to about 0.03 electron. A positive imbalance makes Vzz more positive, but uneven p orbitals, which aren't counted, often outweigh it.", "The isomer shift is against a source in Pt, from the density at the nucleus by a straight line that is fitted to the measured shifts of 12 sites. It misses those by nearly a fifth of their range, so the shift isn't given as a value."]}, "run_times": {"this_property": ["r²SCAN single point with electric field gradients (12 atoms, 192 k-points): 2.0 min on 4 vCPUs (Intel Xeon).", "r²SCAN single point (12 atoms, 192 k-points): 10 s on 16 vCPUs (AMD EPYC).", "Together these used 11 vCPU-minutes."]}}